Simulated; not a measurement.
{"formula": "NiS", "space_group": "P6_3/mmc", "property": "relaxed structure and ground state", "method": {"name": "r²SCAN0", "program": "dft", "in_general": "The crystal is relaxed with density functional theory in a plane-wave PAW code, using r²SCAN0, a hybrid of r²SCAN with a quarter of exact exchange, with spin. DFT starts from a learned potential's guess (PET-MAD or PET-OMat) where that lies near the starting structure, and from the starting structure too where the guess goes far. A few collinear magnetic orders are tried wherever a moment survives, and the relaxation keeps the starting symmetry unless such an order lowers it. All this is at 0 K, for perfectly ordered crystals, without zero-point energy, spin–orbit coupling, a Hubbard U or long-range dispersion forces. Here r²SCAN relaxes each crystal first and searches its magnetic orders. r²SCAN0 then relaxes it again on a coarser k-mesh, and its energy is corrected to the usual mesh by the change that r²SCAN shows between the two. In HSE06, where we tested it, that leaves an error of about 2 meV per atom in an insulator, and up to 20 in a metal. Where both functionals give a crystal no moments and a gap of over 0.15 eV, and r²SCAN shows that the coarser mesh displaces its structure, that is corrected in the same way.", "caveats": ["Elemental Ni's magnetic order and energy are in doubt, since its d orbitals have several states. In our tests in HSE06, a ferromagnet of lower symmetry lay 0.05 eV per atom below the cubic one that was compared."]}, "notes": ["Elemental Ni's magnetic order and energy are in doubt, since its d orbitals have several states. In our tests in HSE06, a ferromagnet of lower symmetry lay 0.05 eV per atom below the cubic one that was compared."], "caution": "Some of these results are doubtful; see the notes after them.", "structure": {"cell": {"a": 3.492, "c": 5.598}, "sites": [["Ni", "2a", 0, 0, 0], ["S", "2c", "1/3", "2/3", 0.25]], "relaxed_in": "r²SCAN0", "starting_structure": "a measured one from the Crystallography Open Database", "before_relaxation": {"space_group": "P6_3/mmc", "cell": {"a": 3.439, "c": 5.351}, "sites": [["Ni", "2a", 0, 0, 0], ["S", "2c", "1/3", "2/3", 0.25]]}}, "values": {"volume_Å3_per_atom": 14.78, "density_g_per_cm3": 5.1, "formation_energy_eV_per_atom": -1.036, "band_gap_eV": 3.73, "least_direct_gap_eV": 4.12, "magnetic_order": "antiferromagnetic", "net_spin_moment_μB_per_formula_unit": 0.0, "largest_atomic_spin_moment_μB": 1.58}, "measured": ["Measured at 300 K: a = 3.439 Å and c = 5.351 Å (Trahan et al., Physical Review B, 1970; COD 9009240). The relaxed volume is 7.9% larger."], "notes_on_the_results": {"notes": ["Relaxed NiS: space group P6_3/mmc, 4 atoms in the primitive cell, 14.78 Å³ per atom, 5.10 g/cm³", "Neighbours: Ni has 6 S at 2.45 Å and 2 Ni at 2.80 Å [NiS₆ octahedron]. S has 6 Ni at 2.45 Å.", "Formation energy: −1.036 eV per atom, from fcc Ni (space group Fm-3m, antiferromagnetic in the lowest state that our search found in r²SCAN0, unlike the real metal) and orthorhombic S₈ (space group Fddd).", "Magnetism: antiferromagnetic, with no net moment. Spins are opposed in all of the Ni–Ni pairs at 2.80 Å and in none at 3.49 Å. The spins form alternating (001) layers, 2.8 Å apart. The moments within atomic spheres, whose radii are about 0.4 of each atom's shortest bond and so grow with it, are Ni ±1.58 μB. r²SCAN searched the magnetic orders from 13 collinear starts, and its best with opposed spins was then relaxed in r²SCAN0, as were parallel spins. In r²SCAN0 it lies 148 meV per Ni below them. In r²SCAN itself, the best order with opposed spins lies 272 meV per Ni below parallel spins.", "r²SCAN had relaxed the crystal to 14.04 Å³ per atom.", "In our tests HSE06 gave gaps of over 1 eV to several magnetic chalcogenides of V to Ni that may really be metals. So this one's gap may be false too, and its energy and structure are less sure than usual.", "Band gap (r²SCAN0): 3.73 eV, indirect, from A to a point near k = (0.25, 0, 0.4). The least direct gap is 4.12 eV, at a point near k = (0.2, 0, 0.43). On this structure r²SCAN's gap is 0.73 eV, and its least direct gap is 1.04 eV. Here k is in the reciprocal axes of the conventional cell."], "on_the_method": {"caveats": ["In our tests HSE06 gave gaps of over 1 eV to several magnetic chalcogenides of V to Ni that may really be metals. So this one's gap may be false too, and its energy and structure are less sure than usual."]}}, "run_times": {"this_calculation": ["r²SCAN single point, 22 runs: from 4 s (4 atoms, 700 k-points, light settings) to 19 s (4 atoms, 4,332 k-points, spin-polarised) on 4 vCPUs (AMD EPYC), summing to 2.8 min.", "r²SCAN relaxation, 2 runs (4 atoms, spin-polarised, 6 steps): 12 s (486 k-points) and 16 s (968 k-points) on 4 vCPUs (AMD EPYC).", "r²SCAN relaxation, 2 runs (spin-polarised): 10 s (8 atoms, 360 k-points, 6 steps) and 13 s (4 atoms, 4,693 k-points, 4 steps) on 16 vCPUs.", "r²SCAN0 single point, 3 runs (4 atoms, spin-polarised): from 10 s (144 k-points) to 22 s (245 k-points) on 16 vCPUs, summing to 49 s.", "PBEsol+U single point, 4 runs (4 atoms, 75 k-points, spin-polarised): 4 to 8 s each on 4 vCPUs (AMD EPYC), summing to 28 s.", "r²SCAN0 single point, 2 runs (4 atoms, 245 k-points, spin-polarised): 29 to 51 s each on 16 vCPUs (Intel Xeon).", "PBEsol+U single point, 3 runs (4 atoms, 75 k-points, spin-polarised): 2 to 12 s each on 4 vCPUs (AMD EPYC), summing to 16 s.", "PBEsol+U search for the lowest filling of the orbitals (4 atoms, 75 k-points, spin-polarised, light settings): 38 s on 4 vCPUs (AMD EPYC).", "r²SCAN0 relaxation, 2 runs (4 atoms, 245 k-points, spin-polarised, 5 steps): 27 to 34 s each on 16 vCPUs.", "r²SCAN single point with band energies, 2 runs (4 atoms, 847 k-points, spin-polarised): 9 s (bands at 86 k-points) and 13 s (bands at 257 k-points) on 4 vCPUs (AMD EPYC).", "r²SCAN0 single point with band energies (4 atoms, 144 k-points, bands at 6 k-points, spin-polarised): 16 s on 16 vCPUs (Intel Xeon).", "Together these used 81 vCPU-minutes."]}}